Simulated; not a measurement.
{"formula": "C10H18N8S2", "space_group": "C2/c", "property": "band gap", "method": {"name": "HSE06, without phonons or spin–orbit coupling, but for the values that name the coupling", "program": "dft", "known_error": "In our tests on crystals of molecules or rare-gas atoms, HSE06's gap was 2 to 4.6 eV narrower than our G₀W₀'s and 3.8 narrower than one measured band gap, though 0.3 above one edge of absorption."}, "structure": {"cell": {"a": 17.876, "b": 9.517, "c": 9.305, "beta": 116.19}, "sites": [["C", "8f", -0.0013, 0.1235, 0.167], ["C", "8f", 0.0439, 0.2446, 0.5962], ["C", "8f", 0.0455, 0.2509, 0.4346], ["C", "8f", 0.1944, 0.3491, 0.7994], ["C", "8f", 0.2482, 0.4658, 0.5148], ["H", "8f", 0.0203, 0.2453, 0.9185], ["H", "8f", 0.0151, 0.348, 0.3747], ["H", "8f", 0.0329, 0.028, 0.3966], ["H", "8f", 0.0623, 0.1196, 0.1782], ["H", "8f", 0.0754, 0.1517, 0.665], ["H", "8f", 0.11, 0.2546, 0.4511], ["H", "8f", 0.1943, 0.0399, 0.3749], ["H", "8f", 0.1959, 0.486, 0.5423], ["H", "8f", 0.2387, 0.3688, 0.4467], ["N", "8f", 0.1715, 0.1442, 0.048], ["N", "8f", 0.1882, 0.2464, 0.1486], ["N", "8f", 0.2291, 0.2454, 0.7538], ["N", "8f", 0.2448, 0.0825, 0.078], ["S", "8f", 0.0909, 0.3965, 0.7228]], "relaxed_in": "r²SCAN+rVV10", "starting_structure": "a measured one from the Crystallography Open Database"}, "values": {"band_gap_eV": 4.95, "gap_type": "direct", "valence_top_at": "Γ", "conduction_bottom_at": "Γ", "least_direct_gap_eV": 4.95, "band_gap_with_spin_orbit_eV": 4.95}, "ground_state": {"method": "r²SCAN+rVV10", "program": "dft", "energy_above_hull_meV_per_atom": 247, "band_gap_eV": 3.98, "magnetic_order": "none"}, "notes_on_the_results": {"notes": ["Spin–orbit coupling doesn't change the gap in r²SCAN on this structure, and so is taken not to change HSE06's.", "The remaining notes are on the crystal's structure and ground state.", "Its volume ends 8% smaller than in the measured structure from which it began. The calculation leaves out thermal and zero-point expansion."]}, "run_times": {"this_property": ["HSE06 single point with band energies (76 atoms, 8 k-points, bands at 2 k-points): 40 s on 32 vCPUs (Intel Xeon).", "r²SCAN single point, 2 runs (76 atoms): 7 s (16 k-points) and 14 s (60 k-points) on 16 vCPUs (AMD EPYC).", "r²SCAN single point with band energies, 2 runs (76 atoms, 16 k-points): 10 s (bands at 13 k-points) and 15 s (bands at 49 k-points) on 16 vCPUs (AMD EPYC).", "r²SCAN+SOC single point with band energies (76 atoms, 16 k-points, with a search for the band edges over many further k-points): 38 s on 16 vCPUs (AMD EPYC).", "Together these used 44 vCPU-minutes.", "Of these, the runs added for a study of the band edges with spin–orbit coupling (methods run: r²SCAN, r²SCAN+SOC) used 22 vCPU-minutes.", "A calculation may also rest on runs that weren't added for it."]}}